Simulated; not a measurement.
{"formula": "NaBaAsF6", "space_group": "P312", "property": "electric field gradients and quadrupole couplings", "method": {"name": "r²SCAN", "program": "dft", "known_error": "In our tests on 74 crystals, 83 quadrupole couplings of various elements lay typically 10% from the measured ones, and within 25% four times in five, though small ones can be far off."}, "notes": ["The gradients are for atoms at rest. Vzz is the tensor's principal value of largest size. A coupling is the size of eQVzz/h, for the isotope's tabulated quadrupole moment Q (Stone, IAEA, INDC(NDS)-0833, 2021).", "The remaining notes are on the crystal's structure and ground state.", "The gap of a halide in r²SCAN is typically 25 to 35% too narrow, by our tests."], "structure": {"cell": {"a": 5.705, "c": 5.519}, "sites": [["Na", "1a", 0, 0, 0], ["Ba", "1d", "1/3", "2/3", 0.5], ["As", "1e", "2/3", "1/3", 0], ["F", "6l", 0.361, 0.0448, 0.7886]], "relaxed_in": "r²SCAN", "starting_structure": "a calculated one from the Alexandria database"}, "values": {"sites": {"Na": {"Vzz_1e21_V_per_m2": 0.47, "asymmetry": 0.0, "isotope": "23Na", "quadrupole_coupling_size_MHz": 1.19, "highest_NQR_line_MHz": 0.594}, "Ba": {"Vzz_1e21_V_per_m2": -3.87, "asymmetry": 0.0, "isotope": "137Ba", "quadrupole_coupling_size_MHz": 22.1, "highest_NQR_line_MHz": 11.0}, "As": {"Vzz_1e21_V_per_m2": 0.52, "asymmetry": 0.0, "Vzz_axis": "along c", "isotope": "75As", "quadrupole_coupling_size_MHz": 3.91, "highest_NQR_line_MHz": 1.95}, "F": {"Vzz_1e21_V_per_m2": 7.51, "asymmetry": 0.13}}}, "ground_state": {"method": "r²SCAN", "program": "dft", "energy_above_hull_meV_per_atom": 116, "magnetic_order": "none"}, "notes_on_the_results": {"notes": ["By Löwdin's projections, As's p orbital along the axis of Vzz holds 0.51 electrons, and the two across it 0.52 each on average. These counts move charge from anions to cations, so they compare only between sites with like neighbours, and to about 0.03 electron. In our tests an imbalance of under 0.2 electron followed the gradient poorly."]}, "run_times": {"this_property": ["r²SCAN single point with electric field gradients (9 atoms, 7×7×7 k-mesh): 15 s on 4 vCPUs (Intel Xeon).", "r²SCAN single point (9 atoms, 7×7×7 k-mesh): 25 s on 4 vCPUs (Intel Xeon).", "Together these used 2.7 vCPU-minutes."]}}